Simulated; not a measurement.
{"formula": "Sr2YCu2GaO7", "space_group": "Ima2", "property": "magnetic ground state among collinear orders", "method": {"name": "r²SCAN", "program": "dft", "known_error": "On insulators without a U in our tests, it told rightly whether a magnet has a net moment or is an antiferromagnet in 124 of 135, missed measured ordered moments by 0.4 μB on average, and gave an order to 9 of 22 that really have none."}, "notes": ["The moments are spins alone, and a site's is that within a sphere whose radius is about 0.4 of its atom's shortest bond."], "caution": "Some of these results are doubtful; see the notes after them.", "structure": {"cell": {"a": 22.906, "b": 5.462, "c": 5.369}, "sites": [["Sr", "8c", 0.1508, 0.0151, 0], ["Y", "4a", 0, 0, 0.0026], ["Cu", "8c", 0.0712, 0.5007, 0.0028], ["Ga", "4b", 0.25, 0.57, 0.9599], ["O", "4b", 0.25, 0.6168, 0.6095], ["O", "8c", 0.062, 0.2475, 0.2505], ["O", "8c", 0.0643, 0.7484, 0.2546], ["O", "8c", 0.176, 0.0413, 0.524]], "relaxed_in": "r²SCAN", "starting_structure": "a calculated one from the Materials Project"}, "values": {"magnetic_order": "antiferromagnetic", "kind_of_order_is_decided_in_this_method": true, "net_moment_μB_per_formula_unit": 0.0, "site_moments_μB": {"Cu": [0.5, -0.5]}, "list_of_orders": [{"order": "spins opposed in all of the Cu–Cu pairs at 3.26 Å, all at 3.82 Å and all at 8.21 Å", "energy_meV_per_magnetic_atom": -65}, {"order": "the ground state's order (spins opposed in all of the Cu–Cu pairs at 3.26 Å, all at 3.82 Å and none at 8.21 Å)", "energy_meV_per_magnetic_atom": -65}, {"order": "spins opposed in none of the Cu–Cu pairs at 3.26 Å, all at 3.82 Å and none at 8.21 Å", "energy_meV_per_magnetic_atom": -57}, {"order": "spins opposed in none of the Cu–Cu pairs at 3.26 Å, all at 3.82 Å and all at 8.21 Å", "energy_meV_per_magnetic_atom": -57}, {"order": "parallel spins (0.1 μB on Cu)", "energy_meV_per_magnetic_atom": 0}]}, "ground_state": {"method": "r²SCAN", "program": "dft", "energy_above_hull_meV_per_atom": 0}, "notes_on_the_results": {"notes": ["By their coarse meshes of k-points, the list's energies can be several meV off.", "Spins are opposed in all of the Cu–Cu pairs at 3.26 Å and in all at 3.83 Å. The pairs that O bridges at over 140° are Cu–O–Cu at 3.83 Å (167 to 170°), all opposed.", "This is the lowest state found from 13 collinear starts. The list's distances and energies, per Cu, are from rougher runs with fewer k-points, on the structure relaxed from parallel spins. With the two compared states relaxed and with the full k-points, this state lies 68 meV per Cu below the state without moments. The order that is lowest in the list has no final run to set against this one, so the pattern of the opposed spins is in doubt. The list leaves out further states, from −8.5 up. In the list, the state at 0 is a metal.", "Without a U, the gap in r²SCAN of a compound with moments on an open d shell can be several times too narrow."]}}